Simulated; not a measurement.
{"formula": "BaTc2O8", "space_group": "C2/m", "property": "effective masses", "method": {"name": "r²SCAN without spin–orbit coupling or phonons, as the bare bands' conductivity masses, averaged over each edge's carriers at 300 K", "program": "The DFT code and BoltzTraP2 26.3.1"}, "notes": ["A carrier's mass is the harmonic mean over directions.", "The distance to the next band is the least at one k-point, among the states within 0.1 eV of the edge.", "Coordinates of k are in the reciprocal axes of the conventional cell.", "The remaining notes are on the crystal's structure and ground state.", "The gap in r²SCAN is typically 20 to 30% too narrow, by our tests."], "caution": "Some of these results are doubtful; see the notes after them.", "values": {"electron_mass_mₑ": 3.5, "electron_masses_by_direction_mₑ": {"at 7° from [101]": 2.1, "at 8° from [10−1]": 3.1, "along b": 17}, "electron_density_of_states_mass_mₑ": 6.4, "effective_density_of_conduction_states_at_300_K_per_cm3": 4.1e+20, "conduction_bottom_at": "zone-boundary point k = (0.5, 0.5, 0)", "distance_to_the_next_conduction_band_eV": 0.06, "hole_mass_mₑ": 4.0, "hole_masses_by_direction_mₑ": {"at 4° from a": 2.2, "at 4° from the normal to the ab plane": 4.3, "along b": 15}, "hole_density_of_states_mass_mₑ": 9.6, "effective_density_of_valence_states_at_300_K_per_cm3": 7.5e+20, "valence_top_at": "zone-boundary point k = (0.5, 0.5, −0.5)", "distance_to_the_next_valence_band_eV": 0.0}, "structure": {"cell": {"a": 7.412, "b": 7.699, "c": 7.329, "beta": 120.27}, "sites": [["Ba", "2a", 0, 0, 0], ["Tc", "4i", 0.383, 0, 0.6937], ["O", "4i", 0.1833, 0, 0.7443], ["O", "4i", 0.2814, 0, 0.4248], ["O", "8j", 0.0351, 0.3198, 0.81]], "relaxed_in": "r²SCAN", "starting_structure": "a calculated one from the Alexandria database"}, "ground_state": {"method": "r²SCAN", "program": "dft", "energy_above_hull_meV_per_atom": 0, "magnetic_order": "none"}, "notes_on_the_results": {"on_the_method": {"known_error": "We have no test on bands as narrow as its electrons' and holes', whose masses depend strongly on the functional, and whose real carriers often hop as small polarons."}}, "run_times": {"this_property": ["r²SCAN single point with band energies, 2 runs (11 atoms, 54 k-points): 7 s (bands at 1 k-point) and 19 s (bands at 89 k-points) on 4 vCPUs (Intel Xeon).", "r²SCAN single point with band energies, 4 runs (11 atoms, 54 k-points): from 5 s (bands at 302 k-points) to 15 s (bands at 320 k-points) on 16 vCPUs, summing to 38 s.", "BoltzTraP2, band interpolation and Boltzmann transport (11 atoms, 9 bands, 618 irreducible k-points): 10 s on 4 vCPUs (AMD EPYC).", "Together these used 13 vCPU-minutes."]}}